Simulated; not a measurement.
{"formula": "YPt4Ga2Al", "space_group": "R-3m", "property": "orbital make-up of the electronic states", "method": {"name": "r²SCAN, with Löwdin's projections of the states", "program": "our DFT code", "known_error": "In our tests on 61 crystals, our DFT code and VASP agreed within 0.05 eV on a centre and 1 point on a share nine times in ten, but another choice of orbitals often changes a share by 10 to 60% of itself, and typically moves a centre by 0.1 eV, or by 0.3 for an early metal's d and 0.7 for a metal's p."}, "notes": ["Our DFT code projects the states on free atoms' orbitals, made orthogonal by Löwdin's method, and our own script averages over energy, so counts and shares are approximate.", "A shell's centre is the mean energy of the middle 80% of its filled states, over all its element's atoms, and its marks are the means around their 10% and 90% points. Its count includes its share of the bonds, so a formally empty shell has one too.", "Energies are from the Fermi level, and states are counted down to −12 eV, or −17 for Y 4d, Ga 4s, Ga 4p and Al 3p. A shell may have gaps between its marks, so its centre is a mean and needn't be a level. Weight in a distant band can pull a mark far out, and the centre too.", "Densities of states are of both spins, and are converged to about 5%, except beside narrow peaks and in dips. Those at the Fermi level are averaged over about 0.1 eV, so beside a steep edge they take in its tail.", "The rest of the states lies in shells that aren't named, such as most elements' outer s, or in no orbital, as between the atoms. Most metals' empty p shells aren't projected on, so their neighbours' counts and shares take in part of that weight.", "The d shell of Y is wide enough to take in part of the neighbours' states, so its weight in the filled states and at the Fermi level can be too high.", "These states are calculated without spin–orbit coupling, which would split Pt 5d."], "structure": {"cell": {"a": 4.262, "c": 25.743}, "sites": [["Y", "3a", 0, 0, 0], ["Pt", "6c", 0, 0, 0.136], ["Pt", "6c", 0, 0, 0.4037], ["Ga", "6c", 0, 0, 0.2484], ["Al", "3b", 0, 0, 0.5]], "relaxed_in": "r²SCAN", "starting_structure": "a calculated one from the Alexandria database"}, "values": {"filled_shells": {"Y 4d": {"electrons_per_atom": 1.9, "centre_eV": -2.55, "lower_mark_eV": -6.4, "upper_mark_eV": -0.4}, "Pt 5d": {"electrons_per_atom": 9.0, "centre_eV": -3.87, "lower_mark_eV": -6.0, "upper_mark_eV": -2.1}, "Ga 4s": {"electrons_per_atom": 1.1, "centre_eV": -7.47, "lower_mark_eV": -9.7, "upper_mark_eV": -2.5}, "Ga 4p": {"electrons_per_atom": 2.3, "centre_eV": -3.98, "lower_mark_eV": -7.5, "upper_mark_eV": -0.8}, "Al 3p": {"electrons_per_atom": 2.1, "centre_eV": -5.31, "lower_mark_eV": -9.1, "upper_mark_eV": -1.1}}, "states_at_the_fermi_level_per_eV_per_atom": 0.22, "mean_states_per_eV_per_atom_in_ranges_from_the_fermi_level": {"−1.5 to 0 eV": 0.37, "−0.3 to 0 eV": 0.24, "0 to 0.3 eV": 0.2, "0 to 1.5 eV": 0.35}, "shares_at_the_fermi_level_percent": {"Pt 5d": 28, "Ga 4p": 24, "Y 4d": 19, "Al 3p": 9, "Ga 4s": 4, "the rest": 16}, "states_at_the_fermi_level_per_eV_per_atom_of_its_element": {"Y 4d": 0.34, "Pt 5d": 0.12, "Ga 4s": 0.035, "Ga 4p": 0.21, "Al 3p": 0.15}}, "ground_state": {"method": "r²SCAN", "program": "our DFT code", "energy_above_hull_meV_per_atom": 52, "magnetic_order": "none"}, "notes_on_the_results": {"notes": ["Within 1.5 eV of the Fermi level the density of states, per eV and atom and averaged over about 0.1 eV, is highest (0.56) at −0.95 eV. Within 1.5 eV of the Fermi level it is lowest (0.20) at +0.20 eV."]}, "run_times": {"this_property": ["Our DFT code, r²SCAN single point with density of states (8 atoms, 10×10×10 k-mesh, 18×18×18 k-mesh for the density of states): 32 s on 16 vCPUs (AMD EPYC)."]}}